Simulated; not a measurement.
{"formula": "Y6PdAs2Se3", "space_group": "C2/m", "property": "electric field gradients and quadrupole couplings", "method": {"name": "r²SCAN", "program": "dft", "known_error": "In our tests on 74 crystals, 83 quadrupole couplings of various elements lay typically 10% from the measured ones, and within 25% four times in five, though small ones can be far off."}, "notes": ["The gradients are for atoms at rest. Vzz is the tensor's principal value of largest size. A coupling is the size of eQVzz/h, for the isotope's tabulated quadrupole moment Q (Stone, IAEA, INDC(NDS)-0833, 2021). A site's number counts its element's sites in the structure's order."], "caution": "Some of these results are doubtful; see the notes after them.", "structure": {"cell": {"a": 17.972, "b": 4.066, "c": 8.241, "beta": 103.83}, "sites": [["Y", "4i", 0.1651, 0, 0.0885], ["Y", "4i", 0.1698, 0, 0.5757], ["Y", "4i", 0.4987, 0, 0.76], ["Pd", "2a", 0, 0, 0], ["As", "4i", 0.3337, 0, 0.6671], ["Se", "2c", 0, 0, 0.5], ["Se", "4i", 0.331, 0, 0.1685]], "relaxed_in": "r²SCAN", "starting_structure": "a calculated one from the Alexandria database"}, "values": {"sites": {"Y1": {"Vzz_1e21_V_per_m2": -1.42, "asymmetry": 0.03}, "Y2": {"Vzz_1e21_V_per_m2": 0.5, "asymmetry": 0.46}, "Y3": {"Vzz_1e21_V_per_m2": 1.22, "asymmetry": 0.56}, "Pd": {"Vzz_1e21_V_per_m2": null}, "As": {"Vzz_1e21_V_per_m2": 1.03, "asymmetry": 0.99, "isotope": "75As", "quadrupole_coupling_size_MHz": 7.72, "highest_NQR_line_MHz": 4.45}, "Se1": {"Vzz_1e21_V_per_m2": 1.22, "asymmetry": 0.82}, "Se2": {"Vzz_1e21_V_per_m2": -1.44, "asymmetry": 0.39}}}, "ground_state": {"method": "r²SCAN", "program": "dft", "energy_above_hull_meV_per_atom": 39, "magnetic_order": "none"}, "notes_on_the_results": {"notes": ["In 10²¹ V/m², Vzz comes out as −8.97 (asymmetry 0.05) at Pd. That isn't given as a value, since it's what is left of large parts that cancel, on which our codes have disagreed.", "By Löwdin's projections, As's p orbital along the axis of Vzz holds 1.37 electrons, and the two across it 1.35 each on average. These counts move charge from anions to cations, so they compare only between sites with like neighbours, and to about 0.03 electron. In our tests an imbalance of under 0.2 electron followed the gradient poorly.", "At Y1, Y2, Y3, Se1 and Se2, a coarser mesh of k-points may change the gradient by up to a quarter, or by 0.04 × 10²¹ V/m² where it is small.", "Where the asymmetry is near 1, Vzz's sign and axis say little."]}, "run_times": {"this_property": ["r²SCAN single point with electric field gradients, 2 runs (12 atoms): 14 s (288 k-points) and 28 s (756 k-points) on 16 vCPUs (AMD EPYC).", "r²SCAN single point (12 atoms, 288 k-points): 20 s on 16 vCPUs (AMD EPYC).", "Together these used 17 vCPU-minutes."]}}